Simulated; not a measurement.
{"title": "CF₂ inserting into the Si–O back bond of (*O)₂SiF₂, on amorphous SiO₂ with 4.1 F per nm², at site 2", "sort": "insertion into a back bond", "process": "chemical etching, by neutral molecules or atoms in a vacuum, with no ions, light or solvent", "equation": "(*O)₂SiF₂ + CF₂(g) → (*O)SiF₂–CF₂–*O", "notation": "A star marks an atom that is bound to the rest of the solid, a dot a dangling bond, and (g) one molecule or atom in the gas.", "surface": "amorphous SiO₂ with 4.1 F per nm². The values are those of this slab's site 2 alone, and a glass's other sites can differ widely, even with the same formula.", "molecules": ["CF₂, difluorocarbene"], "series": [{"series": "An insertion into one of a surface atom's bonds (the etchant: CF₂; the atom's end groups: F₂; the atom's bonds to the solid: 2; the kind of bond: one to the solid)", "what_changes": "the surface and its site", "here": "amorphous SiO₂ with 4.1 F per nm²; site 2; (*O)₂SiF₂; bond to *O (a back bond)"}, {"series": "An insertion into one of a surface atom's bonds (the etchant: CF₂; the surface: amorphous SiO₂ with 4.1 F per nm²; the site: 2; the atom's end groups at first: F₂; the kind of bond: one to the solid; the earlier steps' gas: HF)", "what_changes": "the number of earlier steps on that atom", "here": "0, (*O)₂SiF₂, bond to *O (a back bond)"}], "method": {"slab": "The slab was cut from a glass that the learned potential PET-MAD-S 1.6 quenched from the melt, and that r²SCAN+rVV10 relaxed to zero stress. Its lower part is held, and the cut bonds there are capped with H or OH. That potential chose which silanols to condense, and annealed the top, and r²SCAN+rVV10 then chose among several forms. F took the place of every silanol's OH, and one Si bears two. For this record DFT relaxed all but the 34 held atoms of the slab's 95 (Si₂₉H₆O₅₄F₆), in a periodic cell of 12.05 by 12.04 Å at 91° (1.45 nm²) that is 25 Å high. The cell's sides and the held atoms' places were set beforehand, with our DFT code, another plane-wave PAW code.", "dft": "Plane-wave PAW DFT in VASP 6.6.1, with a cutoff of 500 eV, the Γ point alone, Gaussian smearing of 0.01 eV and a dipole correction. Each gas is one molecule in a box, at the same cutoff. The PAW datasets are VASP's C_GW_new, F_GW_new, H_GW, O_GW_new and Si, whose projectors are applied in real space on slabs. Structures were converged on r²SCAN+rVV10's own forces, to 0.03 eV/Å unless a doubt says otherwise, by our optimiser, in which a learned potential only chooses the next point. Each energy is then a single point from a fresh start, with its total moment held at a whole number. Where a closed shell on a slab had orbitals that polarise easily, or a narrow gap, a start with opposed moments was tried too, and a triplet if that won, if the gap was narrow or, in r²SCAN+rVV10, if one atom had filled and empty levels close together. A molecule with a small gap was tried at other total moments. Other methods began from r²SCAN+rVV10's moments, and on a slab kept an open shell's total. The lowest state is given, and that search can miss a lower one. The values in HSE06-D3(BJ), rev-vdW-DF2 and RPBE are such single points on r²SCAN+rVV10's structures, and not those methods' own minima or saddles. RPBE has no dispersion term, so can put a state that dispersion binds, as it does a large adsorbed molecule, far too high. Short launches in RPBE start each run, seed its spins, and print the charges of r²SCAN+rVV10's orbitals, which they then hold still. Their energies and forces, of which VASP can warn, aren't used. HSE06's exact exchange is on VASP's coarser grid (PRECFOCK = Fast), which by an estimate puts about 1% of such cases off by 0.02 to 0.05 eV, or over 10% of a small value.", "search": "Paths were searched with the potential PET-MAD (PET-MAD-S 1.6, learned from r²SCAN without spin), with D3(BJ) added. From 2 choices of reacting atoms it relaxed 99 poses with the bonds half made, tried to climb from 6 of them to saddles, and drove the bonds from 10 other starts, and found 10 paths, repeats included. 4 of the lowest paths were then tried in DFT. The record gives one that runs downhill from the gas if there is one, and otherwise the lowest, preferring those without side reactions. Each saddle has a negative curvature in DFT, and was followed down on both sides. A lower path, or another reaction altogether, may exist. Any barrier between the gas and the path's start wasn't searched for in DFT. Beside those counts, a second search from 26 new starts, with another learned potential, offered DFT one further path. The lowest product was also sought by a second search, from new starts.", "clusters": "A value “on a cluster” is the slab's in HSE06-D3(BJ), plus the named method's less HSE06-D3(BJ)'s on CH4F4O2Si2, which is cut from each structure around the reacting atoms, with H on its 4 cut bonds. A gas is its own cluster. Those runs are PySCF's, all-electron and scalar-relativistic (X2C), with density fitting and no counterpoise correction. The functionals are in x2c-TZVPPall with added diffuse functions, and the VV10 and rVV10 terms are evaluated on densities that were converged without them. CCSD(T) is on restricted Hartree–Fock orbitals in x2c-TZVPPall, with a frozen core, and without the empty natural orbitals that MP2 and HSE06 hardly fill. MP2 adds those orbitals and the step to x2c-QZVPPall with diffuse functions, without extrapolating. Whatever the cluster leaves out, such as most of a molecule's binding by dispersion, stays the hybrid's. As a test of the cut, the change from r²SCAN+rVV10 to HSE06-D3(BJ) in the barrier differs by 0.03 eV between cluster and slab, or 5% of that value. In six steps of deposition, ωB97M-V's values on a cluster lay a mean 0.07 eV (6%) from its values on the whole slab in our DFT code, mostly binding more, and 0.19 eV (25%) for one adsorption.", "zero_point_terms": "They are harmonic, from the vibrations of 9 atoms at and around the reacting bonds, with all the others held. DFT's are from central differences of 0.03 Å, which soften the turning of an X–H, so that a free H₂'s or HF's reads up to about 200i cm⁻¹. "}, "known_errors": ["Where 17 saddles from the same search were set against experiments, mostly for small molecules on silicon and metals, r²SCAN+rVV10's energy from the gas was off by 0.38 eV on average (70% of their mean size), and too low in 16. Against seven measured activation energies of eliminations from silanes, halodisilanes and germanes in the gas, r²SCAN+rVV10 with zero-point terms was off by 0.18 eV on average (8%), and missed our mark on the changes between like reactions (0.28 eV off, or about 100% of their mean size). On those molecules ωB97M-V (7%) and CCSD(T) (5%) met our marks. These checks, and any counts of repeated searches, are from calculations in our DFT code, another code. The quickest 26 of 28 steps that were searched afresh in both codes had the same sort of outcome, though in one a search found only a part of the path. Their r²SCAN+rVV10 barriers and other energies differed by a mean 0.018 eV (under 2%), and by at most 0.05 eV but for two reaction energies (0.13 and 0.28 eV), whose searches probably found different products. The other 2 weren't compared.", "In a random 44 steps with a whole barrier, a harder search from another seed moved that by a mean 0.04 eV (3%), and lowered no highest saddle by over 0.05 eV, but in two it found only a barrier 0.3 or 0.5 eV (5 or 48%) higher. Of eight with a partial or stray path, it lowered one by 1.05 eV (75% of those barriers' mean). Of 11 with no barrier, it gave a saddle in one. ", "Energies are electronic ones, extrapolated to no smearing, with no zero-point, thermal or entropy terms and no spin–orbit coupling. They hold for this slab and coverage, and the slab's size wasn't varied for this case."], "reacting_bonds": {"mechanism_searched": "The bond parts, and CF₂ bridges its two atoms.", "site_and_mechanism": "directly", "bonds_to_form": ["Si72–C96", "O70–C96"], "bonds_to_break": ["Si72–O70"]}, "outcome": "One saddle was found on the path.", "values": [{"quantity": "barrier", "definition": "The energy of the saddle less that of the adsorbed complex. The path itself starts 0.14 eV above the latter, and no barrier between those two was calculated.", "eV": {"r²SCAN+rVV10": 0.54, "CCSD(T) on a cluster": 0.87, "HSE06-D3(BJ)": 0.55, "rev-vdW-DF2": 0.48, "RPBE": 0.43, "ωB97M-V on a cluster": 0.78}, "agreement": "The slab's 3 methods with dispersion span 0.07 eV, or 13% of r²SCAN+rVV10's value.", "zero_point_term_to_add_eV": {"r²SCAN+rVV10": 0.03}}, {"quantity": "saddle's energy from the gas", "definition": "The energy of the saddle less that of the reactants apart. It's negative where the saddle lies below the gas's level.", "eV": {"r²SCAN+rVV10": 0.23, "CCSD(T) on a cluster": 0.67, "HSE06-D3(BJ)": 0.35, "rev-vdW-DF2": 0.25, "RPBE": 0.84, "ωB97M-V on a cluster": 0.57}, "agreement": "The slab's 3 methods with dispersion agree on the sign, and span 0.12 eV, or 52% of r²SCAN+rVV10's value. RPBE, without dispersion, has the same sign as r²SCAN+rVV10.", "zero_point_term_to_add_eV": {"r²SCAN+rVV10": 0.06}}, {"quantity": "reverse barrier", "definition": "The energy of the saddle less that of the path's end.", "eV": {"r²SCAN+rVV10": 0.98, "CCSD(T) on a cluster": 1.04, "HSE06-D3(BJ)": 1.06, "rev-vdW-DF2": 0.96, "RPBE": 1.02, "ωB97M-V on a cluster": 1.03}, "agreement": "The slab's 3 methods with dispersion span 0.10 eV, or 10% of r²SCAN+rVV10's value.", "zero_point_term_to_add_eV": {"r²SCAN+rVV10": -0.05}}, {"quantity": "largest rise", "definition": "Each method's own largest rise from one state to a later one, between the reactants and the products, among the states that it calculated. In r²SCAN+rVV10 it's from the adsorbed complex to the saddle.", "eV": {"r²SCAN+rVV10": 0.54, "CCSD(T) on a cluster": 0.87, "HSE06-D3(BJ)": 0.55, "rev-vdW-DF2": 0.48, "RPBE": 0.84, "ωB97M-V on a cluster": 0.78}, "agreement": "The slab's 3 methods with dispersion span 0.07 eV, or 13% of r²SCAN+rVV10's value.", "zero_point_term_to_add_eV": {"r²SCAN+rVV10": 0.03}}, {"quantity": "adsorption energy", "definition": "The energy of the adsorbed complex less that of the reactants apart. It's negative where the gas binds, before it reacts. Only places near the reacting sites were searched.", "eV": {"r²SCAN+rVV10": -0.32, "CCSD(T) on a cluster": -0.19, "HSE06-D3(BJ)": -0.2, "rev-vdW-DF2": -0.23, "RPBE": 0.41, "ωB97M-V on a cluster": -0.2}, "agreement": "The slab's 3 methods with dispersion agree on the sign, and span 0.12 eV, or 38% of r²SCAN+rVV10's value. RPBE, without dispersion, has the opposite sign to r²SCAN+rVV10.", "zero_point_term_to_add_eV": {"r²SCAN+rVV10": 0.04}}, {"quantity": "reaction energy", "definition": "The energy of the path's end less that of the reactants apart. It's negative where the step releases energy. The product is the minimum in which this path ends, and may not be the lowest.", "eV": {"r²SCAN+rVV10": -0.75, "CCSD(T) on a cluster": -0.37, "HSE06-D3(BJ)": -0.71, "rev-vdW-DF2": -0.71, "RPBE": -0.19, "ωB97M-V on a cluster": -0.45}, "agreement": "The slab's 3 methods with dispersion agree on the sign, and span 0.04 eV, or 5% of r²SCAN+rVV10's value. RPBE, without dispersion, has the same sign as r²SCAN+rVV10.", "zero_point_term_to_add_eV": {"r²SCAN+rVV10": 0.11}}, {"quantity": "reaction energy to the lowest product found", "definition": "The same equation's energy, to the lowest product of a separate search over sites and conformers, which a learned potential proposed and DFT relaxed. No path to that product was calculated. This case's series take this value. Its route or site: directly. In it O70 is bonded to C96 and Si79; Si72 is bonded to F93, F92, O60 and C96; C96 is bonded to F98, O70, F97 and Si72.", "eV": {"r²SCAN+rVV10": -0.91, "HSE06-D3(BJ)": -0.88, "rev-vdW-DF2": -0.88, "RPBE": -0.44}, "agreement": "The slab's 3 methods with dispersion agree on the sign, and span 0.03 eV, or 3% of r²SCAN+rVV10's value. RPBE, without dispersion, has the same sign as r²SCAN+rVV10."}], "rate_constants": {"about": "log₁₀ of rates in s⁻¹ over one saddle at one site, by harmonic transition-state theory. Each takes its method's energies, and r²SCAN+rVV10's quantum vibrations of the atoms that the zero-point terms cover, with those under 50 cm⁻¹ raised to that. The spread is that of the methods with dispersion. It isn't the whole error, since tunnelling, other paths, anharmonic motion and the other atoms' entropy are left out. None is given where a barrier is too low for the theory, or from a molecule that the method binds by under 3kT. They haven't been checked against measurements, and aren't rates of growth or etching.", "tables": [{"of": "From the gas over the saddle. It's for a free site and an ideal gas at 1 Torr, and holds while adsorbed molecules mostly desorb again. None is given where they would mostly fill the site.", "rates": [{"celsius": 25, "log10_per_second": {"r²SCAN+rVV10": -4.3, "CCSD(T) on a cluster": -11.8, "HSE06-D3(BJ)": -6.4, "rev-vdW-DF2": -4.7, "RPBE": -14.5, "ωB97M-V on a cluster": -10.1}, "spread_in_decades": 7.5}, {"celsius": 250, "log10_per_second": {"r²SCAN+rVV10": -2.1, "CCSD(T) on a cluster": -6.4, "HSE06-D3(BJ)": -3.3, "rev-vdW-DF2": -2.3, "RPBE": -7.9, "ωB97M-V on a cluster": -5.4}, "spread_in_decades": 4.3}, {"celsius": 600, "log10_per_second": {"r²SCAN+rVV10": -0.7, "CCSD(T) on a cluster": -3.3, "HSE06-D3(BJ)": -1.5, "rev-vdW-DF2": -0.9, "RPBE": -4.3, "ωB97M-V on a cluster": -2.8}, "spread_in_decades": 2.6}]}, {"of": "From the adsorbed complex over the saddle. The molecule can desorb instead, so this doesn't rank gases by how readily they react.", "rates": [{"celsius": 25, "log10_per_second": {"r²SCAN+rVV10": 1.8, "CCSD(T) on a cluster": -3.7, "HSE06-D3(BJ)": 1.6, "rev-vdW-DF2": 2.9, "RPBE": null, "ωB97M-V on a cluster": -2.1}, "spread_in_decades": 6.6}, {"celsius": 250, "log10_per_second": {"r²SCAN+rVV10": 5.8, "CCSD(T) on a cluster": 2.6, "HSE06-D3(BJ)": 5.7, "rev-vdW-DF2": 6.4, "RPBE": null, "ωB97M-V on a cluster": 3.5}, "spread_in_decades": 3.8}, {"celsius": 600, "log10_per_second": {"r²SCAN+rVV10": 7.9, "CCSD(T) on a cluster": null, "HSE06-D3(BJ)": null, "rev-vdW-DF2": null, "RPBE": null, "ωB97M-V on a cluster": null}}]}, {"of": "Backwards from the path's end over the saddle.", "rates": [{"celsius": 25, "log10_per_second": {"r²SCAN+rVV10": -2.8, "CCSD(T) on a cluster": -3.8, "HSE06-D3(BJ)": -4.2, "rev-vdW-DF2": -2.4, "RPBE": -3.5, "ωB97M-V on a cluster": -3.6}, "spread_in_decades": 1.8}, {"celsius": 250, "log10_per_second": {"r²SCAN+rVV10": 4.1, "CCSD(T) on a cluster": 3.5, "HSE06-D3(BJ)": 3.3, "rev-vdW-DF2": 4.3, "RPBE": 3.7, "ωB97M-V on a cluster": 3.7}, "spread_in_decades": 1.0}, {"celsius": 600, "log10_per_second": {"r²SCAN+rVV10": 7.8, "CCSD(T) on a cluster": 7.5, "HSE06-D3(BJ)": 7.3, "rev-vdW-DF2": 8.0, "RPBE": 7.6, "ωB97M-V on a cluster": 7.5}, "spread_in_decades": 0.7}]}]}, "states": {"about": "All of these are r²SCAN+rVV10's, unless a key names another method. An atom's number is its place in the cell, and a bonded neighbour is any atom within about 1.3 times the sum of the covalent radii, which at a saddle can be a mere contact. Energies count from the surface before the step, with any arriving gas far away. An imaginary wavenumber is from DFT's curvature along a direction that the optimiser's model gave, so its size is roughly a lower limit. A slab's gap and edges are those of the whole thin slab at its k-points, surface states and underside included, so they aren't the material's own. Where a molecule has no bound empty level, its LUMO is a state of its box. The dipole is the whole cell's, and is positive where its positive end is on top. Bader's charges are from VASP's smooth valence density, in basins that critic2 found, and in tests lay up to 0.23 e from those of our DFT code (about 6% of Si's, and 10% of H's). ", "in_order": [{"state": "the surface before the step", "is": "a minimum", "lengths_Å": {"Si72–O70": 1.61}, "bonded_neighbours_Å": {"O70": "Si79 1.61, Si72 1.61", "Si72": "F92 1.56, F93 1.58, O60 1.60, O70 1.61"}, "bader_charges_e": {"O70": -1.61, "Si72": 3.27}, "gap_eV": {"r²SCAN+rVV10": 6.49, "HSE06-D3(BJ)": 7.63}, "band_edges_from_the_vacuum_eV": {"r²SCAN+rVV10": {"highest_filled": -8.84, "lowest_empty": -2.35}, "HSE06-D3(BJ)": {"highest_filled": -9.82, "lowest_empty": -2.19}}, "dipole_e_Å": -0.9, "angles_deg": {"Si72–O70–Si79": 128}}, {"state": "the arriving gas", "is": "a molecule of CF₂", "bonded_neighbours_Å": {"C96": "F98 1.31, F97 1.31"}, "bader_charges_e": {"C96": 1.35}, "homo_lumo_gap_eV": {"r²SCAN+rVV10": 4.25, "HSE06-D3(BJ)": 5.7}}, {"state": "the adsorbed complex", "is": "a minimum off the path, the lowest that was found with the gas whole, which may lie at another site", "energy_eV": -0.32, "lengths_Å": {"C96–O63": 2.77, "C96–Si48": 3.47}, "bonded_neighbours_Å": {"Si48": "O50 1.62, O35 1.62, O44 1.63, O63 1.63", "O63": "Si48 1.63, Si74 1.64", "C96": "F97 1.30, F98 1.31"}, "bader_charges_e": {"Si48": 3.25, "O63": -1.62, "C96": 1.35, "sum over the atoms from the gas": -0.01}, "gap_eV": {"r²SCAN+rVV10": 4.23, "HSE06-D3(BJ)": 5.69}, "dipole_e_Å": -0.87}, {"state": "the path's start", "is": "a minimum", "energy_eV": -0.18, "lengths_Å": {"Si72–C96": 3.03, "O70–C96": 2.59, "Si72–O70": 1.62}}, {"state": "the saddle", "is": "a saddle", "energy_eV": 0.23, "lengths_Å": {"Si72–C96": 1.92, "O70–C96": 1.62, "Si72–O70": 1.87}, "angles_deg": {"O70–Si72–C96": 51, "Si72–O70–C96": 66}, "imaginary_wavenumber_per_cm": 202, "bonded_neighbours_Å": {"O70": "C96 1.62, Si79 1.64, Si72 1.87", "Si72": "F92 1.58, F93 1.61, O60 1.62, O70 1.87, C96 1.92", "C96": "F98 1.31, F97 1.32, O70 1.62, Si72 1.92"}, "bader_charges_e": {"O70": -1.39, "Si72": 3.24, "C96": 1.15, "sum over the atoms from the gas": -0.19}, "gap_eV": {"r²SCAN+rVV10": 6.17, "HSE06-D3(BJ)": 7.2}, "dipole_e_Å": -0.84}, {"state": "the path's end", "is": "a minimum", "energy_eV": -0.75, "lengths_Å": {"Si72–C96": 1.9, "O70–C96": 1.36, "Si72–O70": 2.67}, "bonded_neighbours_Å": {"O70": "C96 1.36, Si79 1.62", "Si72": "F92 1.57, F93 1.58, O60 1.60, C96 1.90", "C96": "F98 1.35, F97 1.38, O70 1.36, Si72 1.90"}, "bader_charges_e": {"O70": -1.4, "Si72": 3.16, "C96": 1.2, "sum over the atoms from the gas": -0.12}, "gap_eV": {"r²SCAN+rVV10": 6.39, "HSE06-D3(BJ)": 7.45}, "dipole_e_Å": -0.99}]}, "structures": {"about": "Positions in Å of the reacting groups and the atoms that hold them, with the vacuum along +z. The minima and saddles are r²SCAN+rVV10's. The slab is periodic in its plane, so two bonded atoms may be printed a cell apart.", "the path's start": "O60 8.07 5.93 13.04; O70 9.81 6.48 15.07; Si72 8.58 5.59 14.52; Si79 11.40 6.37 14.92; F92 7.40 5.63 15.54; F93 9.18 4.12 14.50; C96 8.18 8.47 15.36; F97 9.24 9.21 15.52; F98 7.59 8.46 16.53", "the saddle": "O60 8.03 5.93 13.02; O70 9.89 6.48 15.35; Si72 8.33 5.77 14.60; Si79 11.50 6.39 15.03; F92 7.06 5.47 15.49; F93 9.06 4.34 14.61; C96 8.70 7.56 15.20; F97 9.17 8.56 14.46; F98 8.47 8.02 16.40", "the path's end": "O60 7.96 5.88 12.94; O70 10.25 6.35 15.89; Si72 8.12 5.52 14.49; Si79 11.73 6.38 15.25; F92 6.73 5.29 15.16; F93 9.06 4.26 14.61; C96 9.07 6.87 15.43; F97 9.34 7.97 14.62; F98 8.39 7.35 16.49"}, "notes_on_the_results": {"doubts": ["This is one patch of 1.5 nm² of one glass, whose sites differ from each other and from other patches'. It has strained small rings, and hollows about 5 Å deep. Its highest filled level lies at its back."]}, "run_times": ["search for the step's paths with the learned potential PET-MAD and D3(BJ) (98 atoms): 2,714 s on 16 vCPUs (AMD EPYC).", "starts for a second search with the learned potential PET-MAD and D3(BJ) (98 atoms): 209 s on 8 vCPUs (Intel Xeon).", "searches for saddles and their ends with a learned potential, and not DFT (98 atoms): 57 s on one shared H100.", "single points on a second search's paths with the learned potential PET-MAD and D3(BJ) (98 atoms): 40 s on 4 vCPUs (AMD EPYC).", "search for the lowest product with the learned potential PET-MAD and D3(BJ) (98 atoms): 421 s on 16 vCPUs (AMD EPYC).", "first guesses at the step's saddles with the learned potential PET-MAD and D3(BJ) (98 atoms): 300 s on 16 vCPUs (AMD EPYC).", "relaxations with a learned potential, and not DFT (98 atoms): 36 s on one shared H100.", "checks of the proposed structures with the learned potential PET-MAD and D3(BJ) (98 atoms): 26 s on 8 vCPUs (AMD EPYC).", "single points of a molecule or a capped cluster in HSE06-D3(BJ), ωB97M-V, r²SCAN+rVV10, in a triple-zeta basis, in PySCF, 5 runs (3 to 13 atoms): 28 to 108 s each on 8 vCPUs (AMD EPYC, Intel Xeon).", "CCSD(T) of a molecule or a capped cluster in a triple-zeta basis, with MP2 in a quadruple-zeta one, in PySCF, 2 runs (3 to 10 atoms): 13 to 128 s each on 8 vCPUs (AMD EPYC).", "CCSD(T) of a molecule or a capped cluster in a triple-zeta basis, with MP2 in a quadruple-zeta one, in PySCF, 3 runs (13 atoms): 447 to 577 s each on 16 vCPUs (AMD EPYC, Intel Xeon)."]}